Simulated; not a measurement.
{"formula": "KNiCoCl6", "space_group": "P312", "property": "magnetic ground state among collinear orders", "method": {"name": "r²SCAN+U+rVV10 (U = 2.4 eV on Ni and 2.3 eV on Co)", "program": "dft", "known_error": "On oxides and halides with a U in our tests, it told rightly whether a magnet has a net moment or is an antiferromagnet in 158 of 184, missed measured ordered moments by 0.3 μB on average, and gave an order to 10 of 11 that really have none. Its competing phases and elements may have used any of our builds. Put on one zero, their energies agreed within 0.13 meV per atom in nine of ten, but about one magnetic run in fifty ended in another state."}, "notes": ["The moments are spins alone, and a site's is that within a sphere whose radius is about 0.4 of its atom's shortest bond.", "In our tests on five chlorides and bromides, the gap in r²SCAN with a U was up to 1.5 eV too narrow."], "caution": "Some of these results are doubtful; see the notes after them.", "values": {"magnetic_order": "ferromagnetic", "kind_of_order_is_decided_in_this_method": false, "net_moment_μB_per_formula_unit": 2.0, "magnetisation_T": 0.11, "site_moments_μB": {"Ni": 1.67, "Cl": 0.04}, "list_of_orders": [{"order": "parallel spins", "energy_meV_per_magnetic_atom": 0}, {"order": "spins opposed in none of the Ni–Ni pairs at 6.05 Å and all at 6.90 Å", "energy_meV_per_magnetic_atom": 0.1}, {"order": "spins opposed in 2/3 of the Ni–Ni pairs at 6.05 Å and none at 6.90 Å", "energy_meV_per_magnetic_atom": 0.3}, {"order": "spins opposed in 2/3 of the Ni–Ni pairs at 6.05 Å and all at 6.90 Å", "energy_meV_per_magnetic_atom": 0.3}]}, "structure": {"cell": {"a": 6.047, "c": 6.899}, "sites": [["K", "1a", 0, 0, 0], ["Ni", "1d", "1/3", "2/3", 0.5], ["Co", "1f", "2/3", "1/3", 0.5], ["Cl", "6l", 0.3721, 0.0151, 0.6905]], "relaxed_in": "r²SCAN+U+rVV10 (U = 2.4 eV on Ni and 2.3 eV on Co)", "starting_structure": "a calculated one from the Alexandria database"}, "ground_state": {"method": "r²SCAN+U+rVV10", "program": "dft", "energy_above_hull_meV_per_atom": 76}, "notes_on_the_results": {"notes": ["By their coarse meshes of k-points, the list's energies can be several meV off.", "The lowest orders that were compared lie within 1 meV per magnetic atom of each other, so in this method the crystal would order only below about 10 K, if at all, unless other pairs of spins couple more strongly.", "The magnetic order is undecided, since the lowest states are too close to rank with confidence. One of them has opposed spins and no net moment, and the values are for another.", "This is the lowest state found from ten collinear starts. The list's distances and energies, per Ni, are from rougher runs with fewer k-points, on the structure relaxed from parallel spins. With the full k-points, and relaxed only where that promised a gain, the best other state lies within 0.1 meV per Ni of it. The list leaves out the state without moments, which lies at +2376.", "A run that starts from free atoms' orbitals, with high parallel spins, ends instead in another insulating state with moments of 2.9 μB. That lies 64 meV per atom above the lowest state that a search of the orbitals finds, with both on a starting guess that a learned potential had relaxed and DFT hadn't."]}}